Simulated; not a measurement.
{"formula": "SrPtCuAs2", "space_group": "P4/nmm", "property": "optical response and colour of a metal", "method": {"name": "r²SCAN", "program": "dft", "known_error": "In our tests on 21 metals, its reflectance near 633 nm missed the measured one by 4 percentage points in the median, but by 19 to 28 in copper, TiN and AuAl₂, and in an earlier test by 38 in VN."}, "notes": ["The spectrum is that of independent particles, without local fields or spin–orbit coupling. The free electrons' damping isn't calculated, but taken as 0.1 eV. The transitions between bands are smeared by 0.1 eV, and their lifetimes, which would smooth peaks and dips, are left out.", "A reflectance is a flat surface's at normal incidence, and the colour is that of its mirror reflection in daylight. They and ε are means over polarisations. The film is free-standing and has that mean ε, and the sunlight is AM1.5G. The sphere is far smaller than the wavelength, and a value for a range is a mean over photon energy. The dip is the lowest clear local minimum from 390 to 750 nm, and its place is only rough.", "r²SCAN puts the filled d bands of Cu too high, so any transitions from them begin too low, in a true metal by some tenths of an eV.", "The lowest plasmon is taken as the first energy at which ε₁ rises through zero with an ε₂ under 2, or under 5 if that zero is sharp. The strongest peak of energy loss can lie far higher. Over 8 eV ε₁ often grazes zero, so the plasmon can be many eV wide, and another zero could have counted. Its energy hasn't been tested against measurement."], "structure": {"origin_choice": 2, "cell": {"a": 4.402, "c": 10.087}, "sites": [["Sr", "2c", 0.25, 0.25, 0.2469], ["Pt", "2c", 0.25, 0.25, 0.6207], ["Cu", "2a", 0.75, 0.25, 0], ["As", "2b", 0.75, 0.25, 0.5], ["As", "2c", 0.25, 0.25, 0.8716]], "relaxed_in": "r²SCAN", "starting_structure": "a calculated one from the Open Quantum Materials Database"}, "values": {"unscreened_plasma_energy_of_free_electrons_eV": 4.09, "least_unscreened_plasma_energy_over_polarisations_eV": 2.74, "polarisation_of_plasmon_and_onset": "across c", "lowest_plasmon_eV": 15.06, "interband_onset_eV": null, "reflectance_percent": {"450 nm": 29, "550 nm": 32, "633 nm": 49, "650 nm": 52}, "permittivity_at_633_nm": {"ε1": -3.1, "ε2": 7.2}, "dip_in_reflectance": {"wavelength_nm": 490, "reflectance_percent": 26}, "interband_ε2": {"0.5 eV": 48, "0.75 eV": 33, "1 eV": 28, "1.25 eV": 21, "1.5 eV": 18, "2 eV": 6.8, "3 eV": 8.3, "5 eV": 7.3}, "plasmonic_quality_−ε1/ε2_at_633_nm": 0.43, "colour_CIELAB": {"L*": 65, "a*": 14, "b*": 8, "C*": 16}, "sunlight_absorbed_by_an_opaque_piece_percent": 47, "daylight_through_a_10_nm_film_percent": 54, "width_of_hyperbolic_range_eV": 0.0, "absorption_of_a_small_sphere_in_water_um2_per_um3": {"400 to 700 nm": 22, "700 to 1350 nm": 7.2}, "mean_interband_ε2_from_800_to_2500_nm": 28}, "ground_state": {"method": "r²SCAN", "program": "dft", "energy_above_hull_meV_per_atom": 59, "magnetic_order": "none"}, "notes_on_the_results": {"notes": ["The free electrons' plasma energy is 4.09 eV (4.6 across c and 2.7 along c). The plasmon is given for light polarised across c, where the crystal conducts best. That polarisation's ε₁ first rises through zero at 2.22 eV, but with an ε₂ of 7.4 that is too damped to count as a plasmon. The lowest zero that is sharp, or has little loss, is the plasmon at 15.06 eV.", "Up to 8 eV, the mean ε₂ of the transitions between bands has a local peak of 12 at 3.5 eV. For light polarised across c, the ε₂ of the transitions between bands is already over 1 at 0.3 eV, the lowest energy that is looked at, so no onset is given. A clear window, in which it stays under 1 just above the plasmon, is looked for only where the plasmon lies under 5 eV.", "At 633 nm, depending on the polarisation, it reflects 46% across c and 54% along c, a contrast of 8 points.", "Between 0.5 and 5 eV, a small sphere of it in water absorbs with its most prominent peak at 2.06 eV, where its cross-section for each volume is 31 μm² per μm³ and ε is −2.3 + 5.1i for the polarisation that absorbs most. By 5 eV that cross-section has risen further, to 49. The sphere's plasmon needs ε₁ near −3.5 and a small ε₂.", "From 6.64 eV to 7.24 eV, ε₁ is negative for one polarisation and positive for another, and that is the widest of several such stretches. But to count as hyperbolic it has to be larger in size than ε₂ in both, and no such range is 0.05 eV wide. Within that stretch it comes nearest at 7.00 eV, where ε is −1.9 + 6.7i across c and 1.1 + 6.0i along c."]}, "run_times": {"this_property": ["r²SCAN single point with independent-particle optics (10 atoms, 294 k-points, 147-point k-mesh for the optics, 155 bands, k·p interpolation between the k-points): 90 s on 4 vCPUs (AMD EPYC)."]}}